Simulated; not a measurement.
{"material": "amorphous SiO₂/largely crystalline HfO₂ with an oxide layer of 75% Nb and 25% Ac", "family": "dipole layers between amorphous silica and largely crystalline hafnia", "design": {"dopant": "Ac", "codopant": "Nb", "share": 75}, "added_cations_1e14_per_cm2": {"Ac": 1.81, "Nb": 5.44}, "method": "Learned potentials made this structure. NEP89 quenched the two films, and PET-MAD relaxed them, and then, with every mass set to 25 u, melted the middle of the stack at 5000 K, held it at 3200 K for 4.5 ps, cooled it to 1400 K in 9 ps and then to 100 K, and relaxed it. r²SCAN at 500 eV (PAW, Γ point, dipole correction) then relaxed it for up to 12 steps, towards 0.12 eV/Å. Atoms tagged 0 stayed where the potentials put them, and those tagged 2 moved as one body. The undoped stacks' and crystalline oxides' values were calculated beforehand in the DFT code, with the same PAW files. A threshold shift is the vacuum step of a blank, which is the same stack with a layer of HfO₂, less this stack's.", "check_against_measurements": "This method missed its check: for six elements, differences between mean shifts were 0.32 V off, where 0.25 was allowed and predicting no change gives 0.44. That supports a large change's direction, and not its size. The other quantities are unchecked. No measured shift was compared for Ac. No measured shift was compared for Nb.", "limits": "There is no silicon channel, gate metal or fixed charge, and the layer was put at the interface by hand. The potentials have no explicit long-range electrostatics. PET-MAD's energies favour large dipoles more than r²SCAN's do, so it probably exaggerates differences between layers. The slab's free faces can set its gap. The melt's height is fixed by an assumed volume for each oxide, which the added thickness mostly repeats.", "note": "This is one small glass. Its step scatters from glass to glass by 0.6 to 1.2 V, depending on the layer, so only the mean of many is a prediction. A state's shares are as the DFT code divides it among the atoms, and another division would give other shares.", "zero_of_the_shifts": "The blank only adds HfO₂ to HfO₂, which should shift nothing, yet its vacuum step lies 0.26 ± 0.05 V from that of the stack with no layer, for an unknown cause. So the zero of these shifts is unsure by about that much, and those from the blank were mostly more negative than the measured ones. This layer's mean shift is negative from the blank and positive from the stack with no layer, so the calculation doesn't show which way it moves a threshold.", "threshold_shift_of_all_cells_V": {"mean": -0.181, "standard_error": 0.074, "cells": 128, "mean_from_the_stack_with_no_layer": 0.084}, "r2SCAN": {"vacuum_step_hafnia_less_silica_eV": -0.99, "slab_gap_eV": 3.222, "highest_filled_state_shares": {"O": 0.94, "Si": 0.0, "Hf": 0.06, "Nb": 0.0, "Ac": 0.0}, "lowest_empty_state_shares": {"O": 0.32, "Si": 0.0, "Hf": 0.08, "Nb": 0.6, "Ac": 0.01}, "threshold_shift_V": -0.008, "largest_force_left_eV_per_angstrom": 0.097, "dopants": {"Ac": {"effective_coordination_number": 6.44, "oxygen_bond_angstrom": 2.55, "share_of_its_oxygens_on_Si": 0.33, "share_of_its_oxygens_on_Hf": 0.33}, "Nb": {"effective_coordination_number": 4.87, "oxygen_bond_angstrom": 1.929, "share_of_its_oxygens_on_Si": 0.25, "share_of_its_oxygens_on_Hf": 0.5}}, "Si_O_Si_bridges": 44, "oxygens_on_one_Si": 8, "O_O_bonds": 0}, "structure_from_the_learned_potentials": {"cell_angstrom": [10.5, 10.5, 30.0], "elements": "O O Si Si Si Si O Si O O O Si O O O O O O O O Si Si Si Si O O O O O O O Si O O O O O O Si O Si O O O Si Si Si Si O O Si Si Si O O O Si O O O O O O Si Si Si O O O O O O Hf O O O Hf O Hf O O Hf Hf O Hf O O O O Hf O Hf Hf O O O O O O O O O O O O O O O O Hf O O Hf Hf O Hf O O O O Hf Hf Hf O Hf Hf Hf Hf O O O O O O Hf O O O O Hf Hf O O Hf O O O Nb O Nb O Ac O O O O Nb O Nb Ac O Nb O O O O Nb O O O", "tags": "01000011111001110101001001000010001001101101101111101111101100010011000011211122222122212221112211222121211111121222211212121221121122211211212111111111111111111111111111", "positions_angstrom": [[1.488, 1.186, 7.032], [3.611, 1.271, 10.174], [5.208, 3.607, 6.376], [2.001, 6.512, 8.597], [0.108, 1.765, 7.727], [2.524, 10.424, 6.806], [8.551, 4.464, 11.84], [8.031, 1.156, 12.05], [3.822, 3.412, 11.651], [3.576, 1.076, 12.794], [7.022, 2.44, 12.284], [10.142, 4.735, 8.026], [2.964, 9.984, 8.325], [7.95, 6.846, 12.928], [5.23, 9.571, 9.928], [8.273, 0.591, 13.561], [0.076, 7.246, 5.233], [0.293, 9.681, 13.985], [6.92, 10.474, 6.245], [3.224, 9.528, 14.683], [5.449, 0.636, 6.579], [6.545, 5.991, 6.518], [4.33, 4.921, 11.618], [3.738, 6.014, 6.241], [5.057, 3.62, 7.993], [6.666, 3.885, 10.052], [7.717, 6.801, 5.762], [5.443, 2.107, 5.899], [2.614, 6.814, 5.409], [1.752, 9.341, 5.874], [2.136, 7.061, 10.101], [5.653, 4.68, 9.056], [9.348, 0.839, 7.217], [1.266, 7.563, 7.601], [7.153, 8.196, 10.701], [9.539, 5.99, 7.206], [3.376, 6.123, 7.826], [1.274, 7.786, 12.472], [9.626, 5.17, 10.85], [9.103, 8.836, 6.348], [6.907, 9.552, 9.851], [0.289, 1.523, 9.311], [10.342, 3.314, 7.246], [9.487, 1.665, 11.559], [7.043, 3.923, 11.625], [9.23, 7.217, 6.162], [3.132, 1.982, 11.548], [6.029, 6.788, 16.646], [4.592, 5.36, 10.081], [9.404, 4.393, 9.436], [0.397, 1.27, 10.899], [4.172, 0.146, 9.204], [1.774, 6.492, 11.581], [9.204, 6.698, 10.593], [9.346, 8.882, 11.952], [0.635, 5.312, 11.504], [0.348, 9.175, 12.444], [7.96, 9.428, 8.442], [1.542, 2.245, 11.486], [7.412, 0.279, 10.829], [6.523, 4.466, 5.95], [3.907, 4.44, 5.813], [3.986, 0.092, 6.059], [8.364, 7.65, 11.599], [1.427, 7.761, 5.984], [8.323, 10.082, 7.015], [5.815, 4.789, 12.376], [3.172, 5.897, 12.224], [5.176, 6.732, 6.051], [1.083, 5.178, 8.637], [6.45, 5.825, 8.169], [5.37, 0.556, 8.198], [6.327, 1.006, 17.299], [0.334, 3.72, 14.894], [7.475, 4.272, 22.945], [7.849, 8.604, 19.687], [4.054, 8.885, 18.589], [9.237, 6.039, 20.942], [7.476, 8.053, 24.324], [0.48, 6.806, 22.742], [3.975, 4.278, 22.954], [5.726, 5.388, 23.228], [3.973, 8.056, 24.33], [9.201, 0.692, 21.141], [5.726, 0.144, 23.237], [0.475, 4.277, 22.954], [9.225, 1.507, 24.717], [7.727, 3.36, 19.912], [2.224, 1.512, 24.724], [3.975, 2.808, 24.348], [5.725, 1.509, 24.714], [0.691, 7.081, 20.432], [7.312, 1.513, 20.675], [4.759, 0.247, 18.619], [2.225, 9.204, 24.761], [2.225, 3.956, 24.767], [2.204, 1.531, 18.907], [2.052, 3.753, 17.429], [9.222, 3.952, 24.766], [0.478, 9.531, 22.944], [3.968, 1.559, 22.761], [5.288, 7.821, 19.989], [2.224, 6.762, 24.708], [10.022, 6.629, 15.161], [7.474, 1.554, 22.759], [5.367, 2.777, 20.318], [9.971, 1.431, 16.024], [5.783, 5.51, 21.108], [10.295, 9.476, 16.67], [1.997, 4.043, 19.452], [2.414, 9.422, 17.491], [3.963, 6.807, 22.744], [8.994, 9.626, 18.443], [0.477, 8.054, 24.329], [5.727, 9.2, 24.756], [2.225, 0.15, 23.242], [7.475, 9.527, 22.938], [0.593, 5.631, 19.052], [3.53, 3.2, 14.685], [3.973, 9.531, 22.944], [1.239, 0.549, 17.388], [0.475, 2.807, 24.349], [3.861, 1.368, 20.52], [9.226, 6.757, 24.696], [0.648, 1.375, 20.578], [9.225, 5.388, 23.228], [2.225, 5.394, 23.233], [3.968, 6.441, 20.681], [5.668, 0.389, 21.167], [5.728, 3.954, 24.767], [2.472, 2.812, 20.951], [2.678, 7.773, 19.794], [5.723, 6.76, 24.695], [0.477, 1.559, 22.762], [7.475, 2.805, 24.345], [2.141, 5.551, 21.104], [10.412, 8.449, 19.365], [9.224, 9.197, 24.754], [0.089, 3.255, 19.996], [7.238, 7.045, 20.582], [9.227, 0.144, 23.237], [2.25, 0.168, 21.134], [7.473, 6.801, 22.74], [9.237, 4.64, 19.378], [7.565, 0.693, 18.887], [7.382, 5.654, 19.118], [2.088, 1.388, 15.758], [2.067, 3.969, 15.594], [0.882, 10.27, 11.36], [9.186, 3.214, 15.853], [5.805, 2.929, 17.785], [1.553, 7.962, 15.548], [5.602, 5.366, 17.345], [9.336, 4.065, 17.439], [8.147, 4.61, 14.879], [5.014, 7.97, 17.135], [8.256, 6.658, 14.858], [7.488, 2.306, 15.982], [5.901, 4.244, 19.136], [5.764, 3.947, 15.229], [7.788, 10.184, 16.652], [3.514, 0.791, 14.688], [6.006, 6.383, 15.056], [2.477, 5.727, 15.456], [8.356, 8.642, 14.681], [3.978, 4.861, 19.353], [9.039, 10.244, 15.137], [5.105, 1.019, 15.639], [10.311, 0.623, 18.826], [7.639, 7.109, 16.727]]}, "structure_after_r2SCAN": {"cell_angstrom": [10.5, 10.5, 30.0], "elements": "O O Si Si Si Si O Si O O O Si O O O O O O O O Si Si Si Si O O O O O O O Si O O O O O O Si O Si O O O Si Si Si Si O O Si Si Si O O O Si O O O O O O Si Si Si O O O O O O Hf O O O Hf O Hf O O Hf Hf O Hf O O O O Hf O Hf Hf O O O O O O O O O O O O O O O O Hf O O Hf Hf O Hf O O O O Hf Hf Hf O Hf Hf Hf Hf O O O O O O Hf O O O O Hf Hf O O Hf O O O Nb O Nb O Ac O O O O Nb O Nb Ac O Nb O O O O Nb O O O", "tags": "01000011111001110101001001000010001001101101101111101111101100010011000011211122222122212221112211222121211111121222211212121221121122211211212111111111111111111111111111", "positions_angstrom": [[1.488, 1.186, 7.032], [3.574, 1.307, 10.095], [5.208, 3.607, 6.376], [2.001, 6.512, 8.597], [0.108, 1.765, 7.727], [2.524, 10.424, 6.806], [8.537, 4.414, 11.825], [7.969, 1.136, 12.0], [3.746, 3.435, 11.54], [3.576, 1.04, 12.671], [6.962, 2.416, 12.226], [10.142, 4.735, 8.026], [2.964, 9.984, 8.325], [7.826, 6.764, 12.806], [5.196, 9.562, 9.922], [8.158, 0.548, 13.494], [0.076, 7.246, 5.233], [0.146, 9.61, 13.939], [6.92, 10.474, 6.245], [3.003, 9.479, 14.495], [5.449, 0.636, 6.579], [6.545, 5.991, 6.518], [4.294, 4.927, 11.573], [3.738, 6.014, 6.241], [5.057, 3.62, 7.993], [6.67, 3.89, 10.036], [7.717, 6.801, 5.762], [5.443, 2.107, 5.899], [2.614, 6.814, 5.409], [1.752, 9.341, 5.874], [2.112, 7.067, 10.095], [5.653, 4.68, 9.056], [9.348, 0.839, 7.217], [1.266, 7.563, 7.601], [7.092, 8.144, 10.609], [9.539, 5.99, 7.206], [3.376, 6.123, 7.826], [1.191, 7.751, 12.448], [9.602, 5.132, 10.835], [9.103, 8.836, 6.348], [6.875, 9.53, 9.815], [0.27, 1.509, 9.306], [10.342, 3.314, 7.246], [9.436, 1.642, 11.536], [7.016, 3.911, 11.615], [9.23, 7.217, 6.162], [3.094, 1.988, 11.479], [5.803, 6.768, 16.488], [4.599, 5.394, 10.057], [9.405, 4.351, 9.421], [0.349, 1.242, 10.892], [4.172, 0.146, 9.204], [1.738, 6.478, 11.563], [9.154, 6.643, 10.527], [9.268, 8.818, 11.871], [0.608, 5.293, 11.484], [0.25, 9.128, 12.397], [7.96, 9.428, 8.442], [1.496, 2.211, 11.485], [7.372, 0.256, 10.78], [6.523, 4.466, 5.95], [3.907, 4.44, 5.813], [3.986, 0.092, 6.059], [8.286, 7.588, 11.516], [1.427, 7.761, 5.984], [8.323, 10.082, 7.015], [5.761, 4.748, 12.347], [3.144, 5.9, 12.186], [5.176, 6.732, 6.051], [1.083, 5.178, 8.637], [6.45, 5.825, 8.169], [5.37, 0.556, 8.198], [6.123, 0.948, 17.13], [0.078, 3.599, 14.684], [7.228, 4.256, 22.757], [7.573, 8.578, 19.514], [3.828, 8.85, 18.428], [8.996, 5.992, 20.77], [7.228, 8.036, 24.136], [0.233, 6.79, 22.554], [3.728, 4.261, 22.766], [5.479, 5.372, 23.04], [3.726, 8.039, 24.141], [8.952, 0.663, 20.961], [5.478, 0.128, 23.048], [0.228, 4.26, 22.766], [8.978, 1.49, 24.528], [7.481, 3.348, 19.748], [1.977, 1.495, 24.536], [3.728, 2.791, 24.16], [5.478, 1.492, 24.526], [0.452, 7.033, 20.264], [7.055, 1.499, 20.497], [4.528, 0.211, 18.463], [1.978, 9.188, 24.572], [1.978, 3.94, 24.579], [1.973, 1.547, 18.71], [1.816, 3.744, 17.214], [8.974, 3.936, 24.578], [0.231, 9.514, 22.756], [3.72, 1.542, 22.573], [5.051, 7.758, 19.795], [1.976, 6.745, 24.519], [9.798, 6.54, 15.128], [7.226, 1.538, 22.571], [5.122, 2.742, 20.13], [9.752, 1.36, 15.923], [5.543, 5.47, 20.919], [10.086, 9.403, 16.556], [1.748, 4.002, 19.24], [2.206, 9.409, 17.33], [3.716, 6.79, 22.555], [8.757, 9.601, 18.317], [0.23, 8.038, 24.141], [5.48, 9.184, 24.568], [1.978, 0.134, 23.054], [7.228, 9.51, 22.75], [0.351, 5.601, 18.862], [3.316, 3.079, 14.474], [3.726, 9.515, 22.756], [1.012, 0.52, 17.219], [0.228, 2.791, 24.16], [3.62, 1.346, 20.324], [8.979, 6.74, 24.508], [0.406, 1.362, 20.396], [8.978, 5.371, 23.04], [1.978, 5.378, 23.045], [3.721, 6.391, 20.487], [5.425, 0.363, 20.985], [5.481, 3.937, 24.578], [2.218, 2.786, 20.76], [2.436, 7.722, 19.606], [5.476, 6.743, 24.506], [0.23, 1.542, 22.573], [7.228, 2.789, 24.156], [1.9, 5.508, 20.922], [10.148, 8.419, 19.263], [8.977, 9.181, 24.566], [-0.158, 3.227, 19.794], [7.002, 6.999, 20.391], [8.98, 0.128, 23.049], [2.011, 0.145, 20.942], [7.226, 6.784, 22.552], [9.0, 4.608, 19.182], [7.354, 0.688, 18.722], [7.155, 5.629, 18.921], [1.868, 1.364, 15.597], [1.822, 3.833, 15.363], [0.81, 10.233, 11.339], [8.946, 3.143, 15.674], [5.618, 2.892, 17.61], [1.397, 7.841, 15.463], [5.357, 5.355, 17.201], [9.091, 3.998, 17.259], [7.91, 4.537, 14.71], [4.769, 7.943, 16.953], [8.047, 6.59, 14.759], [7.268, 2.211, 15.812], [5.67, 4.218, 18.946], [5.522, 3.89, 15.091], [7.566, 10.097, 16.52], [3.311, 0.733, 14.544], [5.806, 6.362, 14.907], [2.271, 5.572, 15.15], [8.151, 8.568, 14.53], [3.734, 4.815, 19.162], [8.877, 10.132, 15.054], [4.885, 0.926, 15.506], [10.101, 0.577, 18.672], [7.411, 7.086, 16.613]]}, "run_times": ["melt and quench of 2 cells with the learned potential PET-MAD, 64 runs (170 atoms): 3,037 to 6,193 s each on 4 vCPUs (AMD EPYC, Intel Xeon).", "r²SCAN relaxation, 128 runs (170 atoms): 350 to 2,711 s each on 16 vCPUs (AMD EPYC, Intel Xeon).", "HSE06 single point, 4 runs (170 atoms): 1,071 to 3,193 s each on 16 vCPUs (AMD EPYC, Intel Xeon)."]}